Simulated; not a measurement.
{"formula": "Th2B2C3", "space_group": "Pnnm", "property": "shifts of the vibrations at Γ with pressure", "method": {"name": "harmonic modes at Γ, from force constants by perturbation theory in r²SCAN, in cells with 2% less and more volume, with the shape and atoms relaxed", "program": "The DFT code, with our own scripts for the modes and their slopes", "known_error": "In our only test on a metal, Sb, the slope was nearly twice the measured one, while in 14 insulators without moments, half of 62 measured slopes, all under 10 cm⁻¹ per GPa, were met within 0.4."}, "notes": ["A Grüneisen parameter is −d ln ν/d ln V, and a slope is that times the frequency over the bulk modulus, both at zero pressure and 0 K.", "In our tests, two codes' Grüneisen parameters differed by up to 0.15 for lines above 170 cm⁻¹, and mostly by up to 0.4 for those from 90 to 150, and none under 90 was compared. For a line near 90 cm⁻¹ that pressure softens fast, they were −5.9 and −4.4.", "In our tests on 20 non-magnetic metals in r²SCAN, 1.5 times the k-points along each axis changed the highest line's Grüneisen parameter by 3% or less in 18, and by 10 and 14% in the other two.", "The k-points can move a metal's low modes far: in our tests a denser mesh raised one by half in one metal, and made a large imaginary one real in another.", "The vibrations are calculated without spin–orbit coupling, which can shift them with such heavy atoms."], "caution": "Some of these results are doubtful; see the notes after them.", "values": {"highest_mode_slope_cm-1_per_GPa": 3.8, "highest_mode_gruneisen_parameter": 0.45, "least_gruneisen_parameter_of_modes_from_50_cm-1": 0.2, "modes": [{"frequency_cm-1": 62, "symmetry": "B2g", "allowed_in": "Raman", "gruneisen_parameter": 2.4, "slope_cm-1_per_GPa": 0.9, "kinetic_energy_and_motion": "Th 95%"}, {"frequency_cm-1": 75, "symmetry": "Ag", "allowed_in": "Raman", "gruneisen_parameter": 1.7, "slope_cm-1_per_GPa": 0.8, "kinetic_energy_and_motion": "Th 99%"}, {"frequency_cm-1": 77, "symmetry": "Au", "allowed_in": "neither Raman nor infrared", "gruneisen_parameter": 0.2, "slope_cm-1_per_GPa": 0.1, "kinetic_energy_and_motion": "Th 93%"}, {"frequency_cm-1": 89, "symmetry": "B2u", "allowed_in": "infrared", "gruneisen_parameter": 0.5, "slope_cm-1_per_GPa": 0.3, "kinetic_energy_and_motion": "Th 94%"}, {"frequency_cm-1": 96, "symmetry": "B3g", "allowed_in": "Raman", "gruneisen_parameter": 1.6, "slope_cm-1_per_GPa": 0.9, "kinetic_energy_and_motion": "Th 99%"}, {"frequency_cm-1": 99, "symmetry": "B1g", "allowed_in": "Raman", "gruneisen_parameter": 2.4, "slope_cm-1_per_GPa": 1.4, "kinetic_energy_and_motion": "Th 99%"}, {"frequency_cm-1": 108, "symmetry": "B1g", "allowed_in": "Raman", "gruneisen_parameter": 2.0, "slope_cm-1_per_GPa": 1.3, "kinetic_energy_and_motion": "Th 99%"}, {"frequency_cm-1": 124, "symmetry": "B3u", "allowed_in": "infrared", "gruneisen_parameter": 1.6, "slope_cm-1_per_GPa": 1.2, "kinetic_energy_and_motion": "Th 99%"}, {"frequency_cm-1": 140, "symmetry": "Ag", "allowed_in": "Raman", "gruneisen_parameter": 1.7, "slope_cm-1_per_GPa": 1.5, "kinetic_energy_and_motion": "Th 100%"}, {"frequency_cm-1": 247, "symmetry": "B1u", "allowed_in": "infrared", "gruneisen_parameter": 1.42, "slope_cm-1_per_GPa": 2.2, "kinetic_energy_and_motion": "B 66%, C 25%; shifts B₂C₃ groups"}, {"frequency_cm-1": 257, "symmetry": "Au", "allowed_in": "neither Raman nor infrared", "gruneisen_parameter": 1.48, "slope_cm-1_per_GPa": 2.4, "kinetic_energy_and_motion": "B 73%, C 21%; shifts B₂C₃ groups"}, {"frequency_cm-1": 265, "symmetry": "B3u", "allowed_in": "infrared", "gruneisen_parameter": 2.02, "slope_cm-1_per_GPa": 3.3, "kinetic_energy_and_motion": "C 56%, B 33%; shifts B₂C₃ groups"}, {"frequency_cm-1": 266, "symmetry": "B2u", "allowed_in": "infrared", "gruneisen_parameter": 1.91, "slope_cm-1_per_GPa": 3.1, "kinetic_energy_and_motion": "C 57%, B 37%; shifts B₂C₃ groups"}, {"frequency_cm-1": 288, "symmetry": "B2g", "allowed_in": "Raman", "gruneisen_parameter": 1.74, "slope_cm-1_per_GPa": 3.1, "kinetic_energy_and_motion": "C 84%; turns B₂C₃ groups"}, {"frequency_cm-1": 316, "symmetry": "B2u", "allowed_in": "infrared", "gruneisen_parameter": 1.97, "slope_cm-1_per_GPa": 3.8, "kinetic_energy_and_motion": "C 58%, B 31%; shifts B₂C₃ groups"}, {"frequency_cm-1": 320, "symmetry": "B3g", "allowed_in": "Raman", "gruneisen_parameter": 1.29, "slope_cm-1_per_GPa": 2.5, "kinetic_energy_and_motion": "C 86%; turns B₂C₃ groups"}, {"frequency_cm-1": 347, "symmetry": "B1u", "allowed_in": "infrared", "gruneisen_parameter": 1.35, "slope_cm-1_per_GPa": 2.9, "kinetic_energy_and_motion": "C 90%; bends B₂C₃ groups"}, {"frequency_cm-1": 361, "symmetry": "B3u", "allowed_in": "infrared", "gruneisen_parameter": 1.28, "slope_cm-1_per_GPa": 2.8, "kinetic_energy_and_motion": "C 53%, B 46%; shifts B₂C₃ groups"}, {"frequency_cm-1": 364, "symmetry": "Au", "allowed_in": "neither Raman nor infrared", "gruneisen_parameter": 1.01, "slope_cm-1_per_GPa": 2.3, "kinetic_energy_and_motion": "C 76%, B 23%; bends B₂C₃ groups"}, {"frequency_cm-1": 373, "symmetry": "B1u", "allowed_in": "infrared", "gruneisen_parameter": 1.03, "slope_cm-1_per_GPa": 2.4, "kinetic_energy_and_motion": "C 78%, B 20%; bends B₂C₃ groups"}, {"frequency_cm-1": 377, "symmetry": "Au", "allowed_in": "neither Raman nor infrared", "gruneisen_parameter": 1.23, "slope_cm-1_per_GPa": 2.9, "kinetic_energy_and_motion": "C 99%; bends B₂C₃ groups"}, {"frequency_cm-1": 383, "symmetry": "Ag", "allowed_in": "Raman", "gruneisen_parameter": 1.82, "slope_cm-1_per_GPa": 4.3, "kinetic_energy_and_motion": "C 92%; turns B₂C₃ groups"}, {"frequency_cm-1": 391, "symmetry": "B1g", "allowed_in": "Raman", "gruneisen_parameter": 1.42, "slope_cm-1_per_GPa": 3.4, "kinetic_energy_and_motion": "C 98%; turns B₂C₃ groups"}, {"frequency_cm-1": 398, "symmetry": "B3u", "allowed_in": "infrared", "gruneisen_parameter": 1.14, "slope_cm-1_per_GPa": 2.8, "kinetic_energy_and_motion": "C 94%; bends B₂C₃ groups"}, {"frequency_cm-1": 422, "symmetry": "B2u", "allowed_in": "infrared", "gruneisen_parameter": 1.0, "slope_cm-1_per_GPa": 2.6, "kinetic_energy_and_motion": "C 94%; bends B₂C₃ groups"}, {"frequency_cm-1": 495, "symmetry": "Ag", "allowed_in": "Raman", "gruneisen_parameter": 2.72, "slope_cm-1_per_GPa": 8.3, "kinetic_energy_and_motion": "B 68%, C 32%; bends B₂C₃ groups"}, {"frequency_cm-1": 509, "symmetry": "B1g", "allowed_in": "Raman", "gruneisen_parameter": 3.16, "slope_cm-1_per_GPa": 9.9, "kinetic_energy_and_motion": "B 80%, C 18%; bends B₂C₃ groups"}, {"frequency_cm-1": 563, "symmetry": "B2g", "allowed_in": "Raman", "gruneisen_parameter": 0.48, "slope_cm-1_per_GPa": 1.7, "kinetic_energy_and_motion": "B 88%; turns B₂C₃ groups"}, {"frequency_cm-1": 565, "symmetry": "B3g", "allowed_in": "Raman", "gruneisen_parameter": 0.5, "slope_cm-1_per_GPa": 1.8, "kinetic_energy_and_motion": "B 86%; turns B₂C₃ groups"}, {"frequency_cm-1": 565, "symmetry": "B3u", "allowed_in": "infrared", "gruneisen_parameter": 0.57, "slope_cm-1_per_GPa": 2.0, "kinetic_energy_and_motion": "C 59%, B 41%; bends B₂C₃ groups"}, {"frequency_cm-1": 569, "symmetry": "B2u", "allowed_in": "infrared", "gruneisen_parameter": 0.56, "slope_cm-1_per_GPa": 2.0, "kinetic_energy_and_motion": "C 52%, B 48%; bends B₂C₃ groups"}, {"frequency_cm-1": 705, "symmetry": "B1g", "allowed_in": "Raman", "gruneisen_parameter": 1.34, "slope_cm-1_per_GPa": 5.8, "kinetic_energy_and_motion": "C 55%, B 45%; stretches B–C symmetrically"}, {"frequency_cm-1": 756, "symmetry": "Ag", "allowed_in": "Raman", "gruneisen_parameter": 1.32, "slope_cm-1_per_GPa": 6.1, "kinetic_energy_and_motion": "B 58%, C 42%; stretches B–C symmetrically"}, {"frequency_cm-1": 983, "symmetry": "B2u", "allowed_in": "infrared", "gruneisen_parameter": 0.62, "slope_cm-1_per_GPa": 3.8, "kinetic_energy_and_motion": "C 66%, B 34%; stretches B–C"}, {"frequency_cm-1": 1012, "symmetry": "B3u", "allowed_in": "infrared", "gruneisen_parameter": 0.62, "slope_cm-1_per_GPa": 3.9, "kinetic_energy_and_motion": "C 68%, B 32%; stretches B–C"}, {"frequency_cm-1": 1066, "symmetry": "B1g", "allowed_in": "Raman", "gruneisen_parameter": 0.37, "slope_cm-1_per_GPa": 2.5, "kinetic_energy_and_motion": "B 72%, C 28%; stretches B–C"}, {"frequency_cm-1": 1082, "symmetry": "Ag", "allowed_in": "Raman", "gruneisen_parameter": 0.4, "slope_cm-1_per_GPa": 2.6, "kinetic_energy_and_motion": "B 67%, C 33%; stretches B–C"}, {"frequency_cm-1": 1371, "symmetry": "B2u", "allowed_in": "infrared", "gruneisen_parameter": 0.46, "slope_cm-1_per_GPa": 3.9, "kinetic_energy_and_motion": "C 62%, B 38%; stretches B–C antisymmetrically"}, {"frequency_cm-1": 1373, "symmetry": "B3u", "allowed_in": "infrared", "gruneisen_parameter": 0.45, "slope_cm-1_per_GPa": 3.8, "kinetic_energy_and_motion": "C 61%, B 39%; stretches B–C antisymmetrically"}], "bulk_modulus_GPa": 162, "percent_change_of_axes_for_1_percent_of_volume": {"a": 0.28, "b": 0.26, "c": 0.45}}, "structure": {"cell": {"a": 3.997, "b": 13.129, "c": 3.66}, "sites": [["Th", "4g", 0.3571, 0.3562, 0], ["B", "4g", 0.3311, 0.0515, 0], ["C", "2a", 0, 0, 0], ["C", "4g", 0.3915, 0.1666, 0]], "relaxed_in": "r²SCAN", "starting_structure": "a calculated one from the Open Quantum Materials Database"}, "ground_state": {"method": "r²SCAN", "program": "dft", "energy_above_hull_meV_per_atom": 0, "magnetic_order": "none"}, "notes_on_the_results": {"notes": ["If it's really a metal, free electrons largely hide the infrared lines.", "A separate calculation of its harmonic spectrum, by frozen waves, found no imaginary mode at its own wavevectors."]}, "run_times": {"this_property": ["r²SCAN relaxation in a fixed cell, 4 runs (14 atoms, 462 k-points): from 45 s to 55 s (both of those: 5 steps) on 4 vCPUs, summing to 3.4 min.", "r²SCAN relaxation in a fixed cell, 2 runs (14 atoms, 462 k-points): 7 s (2 steps) and 12 s (4 steps) on 16 vCPUs (AMD EPYC).", "r²SCAN DFPT Γ-point phonons with their ground state, 3 runs (14 atoms, 462 k-points): 5.7 to 17 min each on 16 vCPUs, summing to 39 min.", "Together these used 11 vCPU-hours."]}}